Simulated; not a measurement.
{"formula": "ZnSe", "space_group": "F-43m", "property": "relaxed structure and ground state", "method": {"name": "PBE", "program": "VASP 6.6.1", "in_general": "The crystal is relaxed with density functional theory in VASP, a plane-wave PAW code, using PBE, a GGA functional, with spin. DFT starts from a learned potential's guess (PET-MAD or PET-OMat) where that lies near the starting structure, and from the starting structure too where the guess goes far. A few collinear magnetic orders are tried wherever a moment survives, and the relaxation keeps the starting symmetry unless such an order lowers it. All this is at 0 K, for perfectly ordered crystals, without zero-point energy, spin–orbit coupling, a Hubbard U or long-range dispersion forces. VASP gives the energies, forces and stresses, and our own optimiser moves the atoms and the cell, with the stress corrected for the finite cutoff."}, "structure": {"cell": {"a": 5.735}, "sites": [["Zn", "4a", 0, 0, 0], ["Se", "4c", 0.25, 0.25, 0.25]], "relaxed_in": "PBE", "starting_structure": "a measured one from the Crystallography Open Database", "before_relaxation": {"space_group": "F-43m", "cell": {"a": 5.668}, "sites": [["Zn", "4a", 0, 0, 0], ["Se", "4c", 0.25, 0.25, 0.25]]}}, "values": {"volume_Å3_per_atom": 23.58, "density_g_per_cm3": 5.08, "formation_energy_eV_per_atom": -0.713, "band_gap_eV": 1.13, "least_direct_gap_eV": 1.13, "magnetic_order": "none"}, "measured": ["Measured at an unlisted temperature: a = 5.668 Å (Wyckoff, Crystal Structures, volume 1, 1963; COD 9008857). The relaxed volume is 3.6% larger."], "notes_on_the_results": {"notes": ["Relaxed ZnSe: space group F-43m, 2 atoms in the primitive cell, 23.58 Å³ per atom, 5.08 g/cm³", "Neighbours: Zn has 4 Se at 2.48 Å [ZnSe₄ tetrahedron]. Se has 4 Zn at 2.48 Å.", "Formation energy: −0.713 eV per atom, from hcp Zn (space group P6_3/mmc) and trigonal Se (space group P3_121).", "Magnetism: no moments survive from a start with parallel spins.", "Band gap (PBE): 1.13 eV, direct, at Γ."]}, "run_times": {"this_calculation": ["VASP, PBE single point, 2 runs (2 atoms): 5 s (5×5×5 k-mesh, spin-polarised, light settings) and 6 s (432 k-points) on 16 vCPUs (AMD EPYC).", "The learned potential PET-OMat, finite-difference Hessian to precondition DFT's relaxation (2 atoms): 11 s on 4 vCPUs (AMD EPYC).", "VASP, PBE relaxation (2 atoms, 5×5×5 k-mesh, 2 steps): 11 s on 16 vCPUs (AMD EPYC).", "VASP, PBE single point with band energies (2 atoms, 6×6×6 k-mesh, bands at 53 k-points): 11 s on 16 vCPUs (AMD EPYC).", "Together these used 9.5 vCPU-minutes."]}}